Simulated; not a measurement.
{"formula": "CsSCN", "space_group": "Pnma", "property": "relaxed structure and ground state", "method": {"name": "optB88-vdW", "program": "VASP 6.6.1", "in_general": "The crystal is relaxed with density functional theory in VASP, a plane-wave PAW code, using optB88-vdW, a nonlocal van der Waals functional, with spin. DFT starts from a learned potential's guess (PET-MAD or PET-OMat) where that lies near the starting structure, and from the starting structure too where the guess goes far. A few collinear magnetic orders are tried wherever a moment survives, and the relaxation keeps the starting symmetry unless such an order lowers it. All this is at 0 K, for perfectly ordered crystals, without zero-point energy, spin–orbit coupling or a Hubbard U. VASP gives the energies, forces and stresses, and our own optimiser moves the atoms and the cell, with the stress corrected for the finite cutoff."}, "structure": {"cell": {"a": 7.939, "b": 6.207, "c": 8.339}, "sites": [["Cs", "4c", 0.175, 0.25, 0.1084], ["C", "4c", 0.1686, 0.25, 0.5596], ["N", "4c", 0.2839, 0.25, 0.469], ["S", "4c", 0.0136, 0.25, 0.6897]], "relaxed_in": "optB88-vdW", "starting_structure": "a calculated one from the Materials Project", "before_relaxation": {"space_group": "Pnma", "cell": {"a": 8.129, "b": 6.44, "c": 8.51}, "sites": [["Cs", "4c", 0.1805, 0.25, 0.1048], ["C", "4c", 0.1735, 0.25, 0.5589], ["N", "4c", 0.285, 0.25, 0.4678], ["S", "4c", 0.0241, 0.25, 0.6874]]}}, "values": {"volume_Å3_per_atom": 25.69, "density_g_per_cm3": 3.09, "formation_energy_eV_per_atom": -0.572, "band_gap_eV": 4.25, "least_direct_gap_eV": 4.25, "magnetic_order": "none"}, "notes_on_the_results": {"notes": ["Relaxed CsSCN: space group Pnma, 16 atoms in the primitive cell, 25.69 Å³ per atom, 3.09 g/cm³", "Neighbours: Cs has 4 N (1 at 3.13, 1 at 3.17 and 2 at 3.33 Å), 3 C (2 at 3.37 and 1 at 3.76 Å) and 4 S (1 at 3.66, 1 at 3.72 and 2 at 3.84 Å) [2 more S at 4.03 Å]. C has 1 N at 1.19 Å, 1 S at 1.64 Å (N–C–S 178°) and 2 Cs at 3.37 Å. N has 1 C at 1.19 Å and 4 Cs (1 at 3.13, 1 at 3.17 and 2 at 3.33 Å). S has 1 C at 1.64 Å and 4 Cs (1 at 3.66, 1 at 3.72 and 2 at 3.84 Å).", "Formation energy: −0.572 eV per atom, from bcc Cs (space group Im-3m), graphite (space group P6_3/mmc), N₂ molecules and orthorhombic S₈ (space group Fddd).", "Magnetism: no moments survive from a start with parallel spins.", "Band gap (optB88-vdW): 4.25 eV, direct, at a point near k = (0, 0.18, 0.5). The valence bands are as high at a point near k = (0, 0, 0.42), to within 0.01 eV. Here k is in the reciprocal axes of the conventional cell."]}, "run_times": {"this_calculation": ["VASP, optB88-vdW single point, 2 runs (16 atoms): 48 s (3×3×3 k-mesh, spin-polarised, light settings) and 76 s (48 k-points) on 32 vCPUs.", "The learned potential PET-OMat, finite-difference Hessian to precondition DFT's relaxation (16 atoms): 9 s on 4 vCPUs (Intel Xeon).", "VASP, optB88-vdW relaxation (16 atoms, 3×3×3 k-mesh, 4 steps): 3.0 min on 32 vCPUs (AMD EPYC).", "VASP, optB88-vdW single point with band energies (16 atoms, 24 k-points, bands at 54 k-points): 2.1 min on 32 vCPUs (AMD EPYC).", "Together these used 3.9 vCPU-hours."]}}